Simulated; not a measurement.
{"property": "migration barrier of a dopant or an impurity", "host": "Al2O3", "host_structure": "θ-phase", "guest": "K", "defect": "interstitial K", "charge": 1, "unpaired_electrons": 0, "choice_of_charge": "Only this charge was tried. It needn't be the stable one at a given Fermi level.", "definition": "The highest point of the lowest path that was found on which the guest can travel without end in at least one direction, counted from the defect's lowest form (a form is a relaxed local minimum), at a fixed charge and spin. As for diffusion in equilibrium, the path needn't pass through that form, though a guest that starts there has to get out of it first. The guest may take a host atom's site while that atom stays beside it (within 3.3 Å for the lowest form, unless the path has a lower one, and about 4.7 Å on the way, or 0.3 Å more in the larger cell). It leaves out the energy to form the defect, and any trapping at others.", "method": "Plane-wave PAW DFT in our DFT code, on the host's r²SCAN lattice, with the supercell fixed and all atoms free. Forms were relaxed from many starts and joined by climbing-image elastic bands, in r²SCAN at 420 eV, in 100 sites with one mean-value k-point. The search then went on from its low forms and hops in 240 sites with the Γ point. In all it took 150 relaxations and 132 bands in r²SCAN. r²SCAN's barrier is from single points on the deciding structures, at 520 eV with one mean-value k-point. HSE06's adds to each of those the change from r²SCAN to HSE06 in the 100-site cell, where both relaxed the forms and the bands. HSE06 had no search of its own. The barrier has no spin polarisation. Single points at 420 eV, with the searches' k-points, then tested the lowest form and the highest saddle against r²SCAN's triplet and, if that lay under 2.5 eV above, against a start with opposite spins. Warnings about magnetism can come from those. A charged cell has a uniform background, and no correction, which would nearly cancel in a barrier. There is no zero-point, thermal, spin–orbit or added dispersion term.", "known_errors": "Against measured barriers of interstitials, r²SCAN missed 13 in covalent semiconductors, mostly silicon, by 0.11 eV on average (at worst 0.75 too low); 5 of H, Li and He in TiO₂, SnO₂ and In₂O₃ by 0.42 eV on average (at worst 1.15 too low); and 10 loosely measured ones, most in nitrides, by 0.43 eV on average (at worst 1.15 too low). HSE06 did about as well. None was of a halogen or in HfO₂, ZrO₂ or Al₂O₃, and a measured barrier can include trapping or be along a harder direction. The search can miss a lower form or path. A second one, with other random starts and twice the effort, moved 3 of 97 barriers by over 0.1 eV. VASP, on the same structures, came within 0.02 eV of 18 r²SCAN barriers of closed-shell defects in hosts with a gap, on average, and 0.11 at worst.", "migration_barrier_eV": {"r2SCAN": 0.74, "HSE06": 0.78}, "r2SCAN_barrier_is_for_travel": "along [0 1 0]", "directions": {"about": "These are r²SCAN's as relaxed, and those by extent count from form A. Directions and planes are in the conventional cell, and stand for their equivalents, which together may span more dimensions than one path does. All but the lowest had a lighter search, and so are upper bounds.", "r2SCAN_barriers_by_extent_of_travel_eV": {"along [0 1 0]": 0.74, "within the (0 0 1) plane": 3.02, "in all three dimensions": 3.27}}, "path": {"about": "Structures and energies here are r²SCAN's as relaxed, before the final single points, and energies count from form A. A letter stands for all of a form's copies by symmetry, and a hop may be taken either way. Up to five of the lowest forms are listed, with those on the path. Other atoms than those named may lie well off their sites.", "forms": {"A": {"r2SCAN_energy_eV": 0.0, "is": "K between the sites, with a displaced Al atom 2.7 Å from it. Nearest to the guest are 1 O at 2.10 Å and 3 O at 2.33 to 2.37 Å."}, "B": {"r2SCAN_energy_eV": 0.22, "is": "K between the sites. Nearest to the guest are 3 O at 2.16 to 2.21 Å, 3 O at 2.53 to 2.62 Å and 3 Al at 2.56 to 2.61 Å."}, "C": {"r2SCAN_energy_eV": 0.47, "is": "K between the sites. Nearest to the guest are 3 O at 2.12 to 2.25 Å, 3 O at 2.45 to 2.61 Å and 3 Al at 2.47 to 2.62 Å."}, "D": {"r2SCAN_energy_eV": 0.51, "is": "K 0.8 Å from a site of Al, with a displaced Al atom 2.5 Å from it. Nearest to the guest are 3 O at 2.14 to 2.29 Å, 1 Al at 2.50 Å and 4 O at 2.50 to 2.59 Å."}, "E": {"r2SCAN_energy_eV": 0.52, "is": "K 0.8 Å from a site of Al, with a displaced Al atom 2.5 Å from it. Nearest to the guest are 3 O at 2.14 to 2.26 Å, 1 Al at 2.45 Å and 3 O at 2.51 Å."}}, "hops": [{"hop": 1, "between": ["C", "B"], "largest_moves": "Al by 1.1 Å and K by 0.7 Å", "r2SCAN_energies_along_it_eV": [0.47, 0.74, 0.5, 0.29, 0.22], "is_the_highest": true}, {"hop": 2, "between": ["B", "B"], "largest_moves": "K by 1.7 Å", "r2SCAN_energies_along_it_eV": [0.22, 0.33, 0.41, 0.41, 0.32, 0.22]}], "a_sequence_of_hops_that_repeats": [1, 1, 2], "at_the_highest_saddle": "Nearest to the guest are 5 O at 2.13 to 2.53 Å and 2 Al at 2.50 to 2.51 Å.", "r2SCAN_top_of_the_lowest_path_found_that_passes_through_A_as_relaxed_eV": 0.91}, "r2SCAN_as_relaxed_by_sites_in_the_supercell_eV": {"100": 0.57, "240": 0.74, "100, for the larger cell's form and saddle": 0.57}, "structures": {"about": "The cells are the host's r²SCAN ones. The atoms are those within 4.5 Å of the guest, in Å from it, as r²SCAN relaxed them. The saddle needn't lie beside the lowest form.", "space_group": "C2/m (12)", "conventional_cell_ang": [[11.807, 0.0, 0.0], [0.0, 2.909, 0.0], [-1.365, 0.0, 5.451]], "supercell_ang": [[2.729, 8.728, -10.903], [2.729, -8.728, -10.903], [-13.171, 0.0, 5.451]], "lowest_form": ["K 0.00 0.00 0.00", "O -1.63 0.00 1.33", "O 0.11 0.00 -2.33", "O 1.84 -1.44 -0.34", "O 1.84 1.45 -0.34", "Al 2.23 0.00 -1.54", "Al -1.70 0.00 -2.16", "O -2.10 -1.43 -1.17", "O -2.10 1.43 -1.17", "Al -1.26 -1.52 2.19", "Al -1.26 1.52 2.19", "Al 2.14 -1.48 1.43", "Al 2.13 1.48 1.43", "O 0.73 -1.41 2.58", "O 0.73 1.41 2.57", "O -0.79 -2.85 0.90", "O -0.79 2.86 0.90", "Al -1.15 -2.86 -0.82", "Al -1.15 2.87 -0.82", "O 3.03 0.00 1.70", "O 0.17 -2.84 -2.07", "O 0.17 2.85 -2.07", "Al -3.51 0.00 1.44", "Al 0.41 -1.42 -3.52", "Al 0.41 1.43 -3.52", "O -1.21 0.00 3.63", "Al 2.03 -2.92 -1.45", "Al 2.03 2.92 -1.45", "O 2.21 -1.42 -2.84", "O 2.21 1.43 -2.84", "O -3.07 -1.67 1.90", "O -3.07 1.67 1.90", "Al 0.60 0.00 4.02", "O 3.97 0.00 -1.14", "O -4.19 0.00 -0.24", "O -1.63 -1.31 -3.75", "O -1.63 1.31 -3.75", "Al -3.96 -1.48 -1.33", "Al -3.96 1.49 -1.33"], "highest_saddle": ["K 0.00 0.00 0.00", "O 2.10 0.27 -0.17", "O -1.44 -1.31 1.05", "O -1.20 1.73 1.00", "O -0.18 -1.25 -1.98", "Al -2.04 -1.30 -0.62", "Al -1.56 1.82 -0.76", "O -0.12 1.69 -1.87", "O -2.42 0.33 -1.06", "Al 2.08 0.25 1.64", "O 0.51 0.22 2.62", "Al 1.90 -1.29 -1.43", "Al -1.50 0.25 2.26", "Al 1.88 1.76 -1.37", "O 1.42 -2.61 -0.19", "O 1.89 0.23 -2.67", "Al 0.00 0.19 -3.29", "O 1.44 3.12 -0.18", "Al 1.79 -2.69 1.53", "O 2.79 -1.30 1.88", "Al -1.43 -2.74 2.18", "O -3.28 0.27 1.87", "O 2.80 1.79 1.90", "O 0.45 -2.65 2.73", "O -2.45 -2.86 -1.09", "Al 1.79 3.17 1.53", "O -1.52 -1.20 3.53", "O 3.68 -1.31 -1.10", "Al -1.39 3.18 2.14", "O -1.83 0.24 -3.65", "O -1.51 1.68 3.52", "O 0.47 3.13 2.75", "O -2.43 3.26 -1.02", "Al 0.00 -2.65 -3.29", "O 1.89 -2.69 -2.70", "O 3.69 1.80 -1.12", "Al 0.33 -1.23 4.11", "O -1.05 -4.14 1.01", "O -4.25 -1.24 -0.20", "Al 4.40 0.25 -0.70", "Al -1.39 -4.19 -0.71", "Al 0.34 1.70 4.12", "Al -4.25 0.29 -1.37"]}, "warnings_in_any_run_including_those_set_aside": {"cutoff_below_recommended": "The cutoff of 420 eV is below the recommended 500 eV.", "neb_end_point": "The last end point is at least 0.748 eV higher than another geometry on the same side of the energy maximum, so the barrier from this end point is underestimated.", "barrier_in_doubt": "The path is highest at an end point, so it has no barrier, to the accuracy of force_tolerance.", "lost_moment": "An atom or the cell lost its initial magnetic moment."}, "run_times": ["a first look at one charge, with several r²SCAN relaxations side by side, in our DFT code (101 atoms): 142 s on 16 vCPUs (AMD EPYC).", "a stretch of the search, which is many r²SCAN relaxations and elastic bands, in our DFT code, 3 runs (101 to 241 atoms): 254 to 6,154 s each on 16 vCPUs (AMD EPYC).", "r²SCAN single point, in our DFT code, 2 runs (101 atoms): 11 to 18 s each on 16 vCPUs (AMD EPYC).", "r²SCAN single point, at the higher cutoff and on the finer mesh, in our DFT code, 3 runs (241 atoms): 29 to 50 s each on 16 vCPUs (AMD EPYC).", "relaxations in r²SCAN and then in HSE06, in our DFT code (101 atoms): 55 s on 16 vCPUs (AMD EPYC).", "elastic bands in r²SCAN and then in HSE06, with their ends' relaxations, in our DFT code, 2 runs (101 atoms): 178 to 227 s each on 16 vCPUs (AMD EPYC).", "HSE06 single point, in our DFT code (101 atoms): 36 s on 16 vCPUs (AMD EPYC).", "r²SCAN single points that test a closed shell against spin-polarised states, in our DFT code, 3 runs (101 to 241 atoms): 38 to 93 s each on 16 vCPUs (AMD EPYC)."]}